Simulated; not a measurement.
{"formula": "Sr3V2O8", "space_group": "R-3m", "property": "core-level shift in X-ray photoemission", "of": {"line": "V 2p", "reference": "vanadium, in space group 229"}, "method": {"name": "r²SCAN without spin–orbit coupling, with a core electron taken out of one atom in a supercell of 52 atoms, and the valence electrons relaxed (ΔSCF). Our own script subtracts the reference crystal's result", "program": "VASP 6.6.1, with our DFT code and pydefect 0.10.1 for a charged supercell's images", "known_error": "In our tests on 16 lines of oxides with a gap, 11 shifts were 0.4 to 1.5 eV above the measured ones, by 1.1 on average, and the others, which were Ti's and those of the narrow-gap Bi₂O₂Se, were up to 0.8 below them."}, "notes": ["The hole leaves the supercell charged. The screening part includes a correction of +0.64 eV for its periodic images, with the electrons' permittivity of 3.6 that our DFT code gives in r²SCAN.", "Counted from the valence band's top, as the known error's measurements of such crystals are too, a shift tells as much of that top as of the atom's charge. Counted from the Fermi level, as most spectra are, the line would lie higher by up to that top's real distance from the conduction band. The top is r²SCAN's, whose error differs between kinds of state, so a small shift between two crystals with unlike tops may be the functional's.", "A positive shift is a higher binding energy than the reference's. The initial-state part is from the level's depth in the ground state, and the screening part is positive where the hole is screened less well than in the reference. Satellites, vibrations and surfaces are left out.", "The level's depth is from the crystal's own cell, and the screening part from two runs of the supercell with the same settings, with the hole and without. There the hole's atom is a species of its own, and the others may have softer PAW files.", "The reference was calculated at its measured structure.", "The remaining notes are on the crystal's structure and ground state.", "In our tests on thirteen oxides of pentavalent V, the gap in r²SCAN was from 13% narrower than the measured one to 30% wider, and more often wider."], "values": {"binding_energy_from_the_valence_band_top_eV": 514.04, "binding_energy_shift_eV": 1.94, "initial_state_part_eV": -0.34, "screening_part_eV": 2.29, "counted_from": "the valence band's top", "reference_counted_from": "the Fermi level"}, "structure": {"cell": {"a": 5.609, "c": 20.12}, "sites": [["Sr", "3a", 0, 0, 0], ["Sr", "6c", 0, 0, 0.202], ["V", "6c", 0, 0, 0.4061], ["O", "6c", 0, 0, 0.3219], ["O", "18h", 0.1659, 0.8341, 0.5652]], "relaxed_in": "r²SCAN", "starting_structure": "a measured one from the Crystallography Open Database"}, "ground_state": {"method": "r²SCAN", "program": "our DFT code", "energy_above_hull_meV_per_atom": 0, "magnetic_order": "none"}, "run_times": {"this_property": ["Our DFT code, r²SCAN DFPT permittivity and Born charges with their ground state (13 atoms, 4×4×4 k-mesh, 4×4×4 k-mesh for the density and further k-points of its own for the field's response): 6 s on 16 vCPUs (AMD EPYC).", "pydefect, image-charge correction: 2 s on 4 vCPUs (AMD EPYC).", "Its runs, timed or not, include those on its reference."]}}